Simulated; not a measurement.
{"formula": "ScAl2", "space_group": "P6_3/mmc", "property": "optical response and colour of a metal", "method": {"name": "r²SCAN", "program": "dft", "known_error": "In our tests on 21 metals, its reflectance near 633 nm missed the measured one by 4 percentage points in the median, but by 19 to 28 in copper, TiN and AuAl₂, and in an earlier test by 38 in VN."}, "notes": ["The spectrum is that of independent particles, without local fields or spin–orbit coupling. The free electrons' damping isn't calculated, but taken as 0.1 eV. The transitions between bands are smeared by 0.1 eV, and their lifetimes, which would smooth peaks and dips, are left out.", "A reflectance is a flat surface's at normal incidence, and the colour is that of its mirror reflection in daylight. They and ε are means over polarisations. The film is free-standing and has that mean ε, and the sunlight is AM1.5G. The sphere is far smaller than the wavelength, and a value for a range is a mean over photon energy. The dip is the lowest clear local minimum from 390 to 750 nm, and its place is only rough.", "The lowest plasmon is taken as the first energy at which ε₁ rises through zero with an ε₂ under 2, or under 5 if that zero is sharp. The strongest peak of energy loss can lie far higher. Over 8 eV ε₁ often grazes zero, so the plasmon can be many eV wide, and another zero could have counted. Its energy hasn't been tested against measurement."], "structure": {"cell": {"a": 5.33, "c": 8.764}, "sites": [["Sc", "4f", "1/3", "2/3", 0.0673], ["Al", "2a", 0, 0, 0], ["Al", "6h", 0.8293, 0.6586, 0.25]], "relaxed_in": "r²SCAN", "starting_structure": "a calculated one from the Open Quantum Materials Database"}, "values": {"unscreened_plasma_energy_of_free_electrons_eV": 4.06, "least_unscreened_plasma_energy_over_polarisations_eV": 3.95, "polarisation_of_plasmon_and_onset": "none, as they are those of the mean ε", "lowest_plasmon_eV": 15.09, "interband_onset_eV": null, "reflectance_percent": {"450 nm": 54, "550 nm": 58, "633 nm": 59, "650 nm": 59}, "permittivity_at_633_nm": {"ε1": -0.49, "ε2": 28}, "dip_in_reflectance": {"wavelength_nm": 430, "reflectance_percent": 52}, "interband_ε2": {"0.5 eV": 70, "0.75 eV": 37, "1 eV": 38, "1.25 eV": 24, "1.5 eV": 23, "2 eV": 27, "3 eV": 19, "5 eV": 9.6}, "plasmonic_quality_−ε1/ε2_at_633_nm": 0.02, "colour_CIELAB": {"L*": 81, "a*": 0, "b*": 3, "C*": 3}, "sunlight_absorbed_by_an_opaque_piece_percent": 40, "daylight_through_a_10_nm_film_percent": 18, "width_of_hyperbolic_range_eV": 0.0, "absorption_of_a_small_sphere_in_water_um2_per_um3": {"400 to 700 nm": 13, "700 to 1350 nm": 4.9}, "mean_interband_ε2_from_800_to_2500_nm": 36}, "ground_state": {"method": "r²SCAN", "program": "dft", "energy_above_hull_meV_per_atom": 6, "magnetic_order": "none"}, "notes_on_the_results": {"notes": ["The free electrons' plasma energy is 4.06 eV (4.0 across c and 4.3 along c). The mean ε₁ first rises through zero at 1.34 eV, but with an ε₂ of 24 that is too damped to count as a plasmon. The lowest zero that is sharp, or has little loss, is the plasmon at 15.09 eV.", "Up to 8 eV, the mean ε₂ of the transitions between bands has a local peak of 29 at 1.8 eV. It is already over 1 at 0.3 eV, the lowest energy that is looked at, so no onset is given. A clear window, in which it stays under 1 just above the plasmon, is looked for only where the plasmon lies under 5 eV.", "At 633 nm, depending on the polarisation, it reflects 61% across c and 55% along c, a contrast of 6 points.", "The absorption of a small sphere of it in water has no strong, clear peak between 0.5 and 5 eV, but rises to 55 μm² per μm³ by 5 eV. The sphere's plasmon needs ε₁ near −3.5 and a small ε₂.", "From 1.18 eV to 1.71 eV, ε₁ is negative for one polarisation and positive for another, and that is the widest of several such stretches. But to count as hyperbolic it has to be larger in size than ε₂ in both, and no such range is 0.05 eV wide. Within that stretch it comes nearest at 1.47 eV, where ε is 9.8 + 25i across c and −8.4 + 21i along c.", "The remaining notes are on the crystal's structure and ground state.", "The crystal lies 6 meV per atom above another structure of this formula, one from the Materials Project in space group Fd-3m."]}, "run_times": {"this_property": ["r²SCAN single point with independent-particle optics (12 atoms, 320 k-points, 120 bands, k·p interpolation between the k-points): 60 s on 4 vCPUs (AMD EPYC)."]}}